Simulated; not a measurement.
{"subject": "A step of wet etching: the Al–O bond of Al(OH)₂(H₂O)–OAl(OH)₂(H₂O), attacked in water by HO₂⁻, keeping its O–O bond, with 3 further water molecules", "context": "The cluster is a free molecule that stands for one site of Al₂O₃, with no lattice to hold it. A metal starts with at most four neighbours here, fewer than it has in many solids, and so may react far more easily than its film. Its levels include its uptake of water, which is taken to be fast, so they aren't like for like with a nonmetal's. It can take up only the case's own few waters, which it shares with any second metal, so it may still have too few. The etchant is met in the SC-1 clean. Clusters and etchants are crossed systematically, so this needn't be a workable etch, and one step's rate isn't a film's etch rate.", "cluster_smiles": "[OH][Al]([OH])(<-[OH2])[O:2][Al:1]([OH])([OH])<-[OH2]", "etchant_smiles": "[O-:3]O", "numbered_atoms": "1 is the centre, 2 leaves it, and 3 or an atom like it attacks. Protons on N, O, S and halogens are free to move, so the names are of the starting forms.", "total_charge": -1, "method": {"search": "A learned potential (OrbMol-v2), with a correction for the solvent that we fitted to DFT, searched at random for the complexes, intermediates and saddles, with protons passing directly or by way of the other molecules. It kept only paths on which the named etchant breaks the named bond, though a water may bind the centre too, and which leave the cluster's other bonds whole. So an attack by another of the molecules, on another bond or on a capping group may be faster. It also left out structures with a further bridge to a metal, which can be much lower. Most of that search ran on a quicker network that we taught to copy the potential, which then refined the lowest. A second search tried more of the waters on each metal, and other ways of sharing them and their protons, at the minima and saddles of the likelier paths, and a third did so again at those that then seemed to decide the barrier. DFT converged those that seemed clearly lower, and ωB97M-V chose among them. B3LYP-D4 binds each of a metal's ligands about 10 kJ/mol more weakly than ωB97M-V. That, and its liking for H₃O⁺, were then allowed for in choosing those forms, the paths and the side wells. All structures are closed shells, so no path by way of radicals, or of the solid's own electrons and holes, was searched.", "structures_and_vibrations": "B3LYP-D4 in PySCF, in a C-PCM continuum of water with SMD's radii (but at least 2 Å for metals), then converged the lowest candidates, followed each saddle downhill to both its ends by relaxations in short steps, and gave the vibrations, by differences of its forces. Its basis is def2-SVP on H to F, and def2-TZVP on heavier atoms without the main groups' f functions, with diffuse functions on N, chalcogens and halogens. Every structure, vibration and energy here is from DFT or beyond. ", "energies": "Final energies are single points by PySCF, in the def2-TZVPD basis with density fitting, in SMD's continuum of water at 25 °C, with SMD18's radii for Br and I and at least 2 Å for each metal. Elements past Kr have def2's scalar-relativistic core potentials, and there is no other relativity, no spin–orbit coupling and no counterpoise correction. The second continuum is C-PCM, with 1.2 times the van der Waals radii (1.32 Å for H, and at least 2.4 Å for metals) and no surface tensions. The values in a vacuum are on the same structures. There most ions with two or more negative charges don't bind their last electrons, which only the basis holds in. CCSD(T) is a composite estimate of its basis limit in a vacuum, with ωB97M-V's solvation energy added: Hartree–Fock in quadruple zeta, MP2's correlation extrapolated from triple and quadruple zeta (both by PySCF), and Psi4's DLPNO-CCSD(T) less its local MP2 in triple zeta, with its normal cut-offs, but for a tight one on pairs and looser ones on triples. The bases are jun-cc-pV(n+d)Z for H, B to F and Al to Cl, cc-pwCVnZ for the d block, and aug-cc-pwCVnZ less its highest diffuse shell for the heavier p block, with core potentials from Cu on. The d block's outer cores and the heavier p block's d shells are correlated, and other cores are frozen. On 14 small reactions of ours, the local approximation was 0.014 eV (0.6% of their mean size) from canonical CCSD(T) on average, and at most 0.04 eV (3%), and bound every complex a little too weakly.", "charges_and_bond_orders": "Charges, Wiberg's bond orders (both in intrinsic atomic orbitals) and frontier levels are ωB97M-V's in SMD. Atoms are numbered by their lines in that point's own structure, and angles are in degrees.", "free_energies": "A free energy adds to each method's energy the zero-point and thermal terms of a rigid rotor and harmonic oscillator, with Grimme's free-rotor entropy for soft modes, at 1 mol/L. Each state is the lowest arrangement that was found for it, with no symmetry number or entropy of conformers, so values are for one bond. Changes of conformer and of hydrogen bonds, the moves of protons away from an intermediate's centre or within the reactants' and products' complexes, and a metal's uptake of water are all taken to be fast.", "barriers_and_rates": "The barrier is the largest rise in free energy along the path, from the separate reactants, their complex, or any intermediate that is reached before that rise's top. B3LYP-D4, with estimated thermal terms, judges which minima off the path are so reached. But where such a minimum seemed deep enough to raise the barrier, and its way in lay within about 30 kJ/mol of that top, ωB97M-V at 25 °C settles it for all methods. Every method's barrier is along the path that is lowest by ωB97M-V, which needn't be its own lowest. Rates are Eyring's, with no tunnelling or recrossing. The continuum is that of pure water at 25 °C at every temperature, which is a rough stand-in for a hot or concentrated bath, and its own entropy is counted in the energy. Bringing molecules together costs a gas's entropy here, so a barrier from the separate reactants probably grows too fast with temperature, by roughly 15 kJ/mol in 100 K, and these rates give no reliable activation energy."}, "known_errors": "These calculations missed their check against measurements, in every method. On 31 measured rates of molecules in water, ωB97M-V's barriers are 13 kJ/mol (17%) off on average, which is over a hundredfold in rate. It orders 49 of 53 clearly different pairs of molecules' rates rightly, but its differences are about as far off as the measured ones are large. Against 19 etch rates of Si, Ge and their compounds, each taken as one site's barrier, it's 27 kJ/mol (30%) off, and orders only 16 of 21 clear pairs rightly, so it doesn't predict selectivities. Its 22 activation energies are 30 kJ/mol (51%) too low on average. No molecule tested an oxidation, fluoride's attack on Si, or any bond of Si or Ge but Si–O, and nothing tested HfO₂, ZrO₂, a low-k film or any III–V compound but AlN. For metals, ωB97M-V's barriers are 15 kJ/mol (29%) too low on average for eight exchanges on dissolved Al and Ga. Against nine etch rates of metals' oxides they are 44 (54%) too low, and order only 8 of 14 clear pairs rightly. In our own tests, three new searches in place of the one, with an earlier and less thorough way of following them up, moved 102 barriers by 4 kJ/mol (6%) on average, 13 of them by over 10, and by at most 26. Converging and vibrating the structures again in a triple-zeta basis on every atom moved 21 smaller cases' barriers by 1.2 kJ/mol (1.4%) on average, and by at most 4. The forces leave out the grid's response. Adding it, on a finer grid, moved 34 structures' free energies by 0.3 kJ/mol on average (0.4% of a typical barrier), and by at most 3.", "separate_reactants": {"about": "The zero of every level is the cluster alone at 1 mol/L, and the etchant together with its waters at 1 mol/L, each in the continuum. The cluster's form has OH(Al) and OH(Al)(Al) in place of the named form's O(Al)(Al) and OH₂(Al), since none was found that is clearly lower by ωB97M-V. Its metal has taken up no more water there, so the other levels include any that it then binds. The etchant's waters are arranged as in a further search, for forms with fewer hydrogen bonds, whose softer vibrations lower the free energy. ", "cluster": {"centre": "Al6", "centre's_charge": 1.58, "centre's_neighbours": [{"atoms": "Al6–O5", "group": "OH(Al), which leaves", "length_ang": 1.843, "bond_order": 0.41, "charge": -0.9, "hydrogen_bonds_accepted": 0}, {"atoms": "Al6–O7", "group": "OH", "length_ang": 1.738, "bond_order": 0.66, "charge": -0.99, "hydrogen_bonds_accepted": 0, "angle_from_the_leaving_atom": 109}, {"atoms": "Al6–O8", "group": "OH", "length_ang": 1.74, "bond_order": 0.66, "charge": -0.99, "hydrogen_bonds_accepted": 0, "angle_from_the_leaving_atom": 112}, {"atoms": "Al6–O9", "group": "OH", "length_ang": 1.78, "bond_order": 0.53, "charge": -0.9, "hydrogen_bonds_accepted": 1, "angle_from_the_leaving_atom": 97}], "highest_filled_eV": -10.886, "lowest_empty_eV": 0.419}, "etchant_with_its_waters": {"molecules": "HO₂⁻ + 3 H₂O", "highest_filled_eV": -8.871, "imaginary_modes_counted_as_real_per_cm": ["54i"]}}, "mechanism": "binding first: the metal takes a new group, beside its waters or in place of one, and the bond breaks afterwards", "lowest_path_found": [{"point": "the reactants' complex", "molecules": "Al₂H₇O₇⁻ + H₂O₂ + 3 H₂O", "free_energy_at_25_C_kJ_per_mol": {"ωB97M-V": -46.4, "PBE0-D3(BJ)": -48.8, "r²SCAN-D4": -51.3, "LC-ωPBE-D3(BJ)": -39.9, "ωB97M-V in C-PCM": -62.1}, "energy_without_thermal_terms_by_ωB97M-V_kJ_per_mol": -146.7, "centre": "Al6", "centre's_charge": 1.54, "centre's_neighbours": [{"atoms": "Al6–O5", "group": "OH(Al), which leaves", "length_ang": 1.821, "bond_order": 0.43, "charge": -0.91, "hydrogen_bonds_accepted": 0}, {"atoms": "Al6–O7", "group": "OH", "length_ang": 1.751, "bond_order": 0.6, "charge": -0.94, "hydrogen_bonds_accepted": 1, "angle_from_the_leaving_atom": 110}, {"atoms": "Al6–O8", "group": "OH", "length_ang": 1.775, "bond_order": 0.55, "charge": -0.9, "hydrogen_bonds_accepted": 2, "angle_from_the_leaving_atom": 99}, {"atoms": "Al6–O9", "group": "OH", "length_ang": 1.744, "bond_order": 0.66, "charge": -0.98, "hydrogen_bonds_accepted": 0, "angle_from_the_leaving_atom": 112}]}, {"point": "saddle 1", "what": "Between the two ends of its descents, Al6–O10 forms.", "unstable_mode_per_cm": "73i", "that_mode_mostly_changes": ["Al6–O10"], "free_energy_at_25_C_kJ_per_mol": {"ωB97M-V": -9.8, "PBE0-D3(BJ)": -7.5, "r²SCAN-D4": -14.9, "LC-ωPBE-D3(BJ)": -2.0, "ωB97M-V in C-PCM": -34.2}, "energy_without_thermal_terms_by_ωB97M-V_kJ_per_mol": -105.4, "centre": "Al6", "centre's_charge": 1.49, "centre's_neighbours": [{"atoms": "Al6–O5", "group": "O(Al), which leaves", "length_ang": 1.729, "bond_order": 0.62, "charge": -1.11, "hydrogen_bonds_accepted": 1}, {"atoms": "Al6–O7", "group": "OH", "length_ang": 1.767, "bond_order": 0.59, "charge": -0.95, "hydrogen_bonds_accepted": 1, "angle_from_the_leaving_atom": 121}, {"atoms": "Al6–O8", "group": "OH", "length_ang": 1.768, "bond_order": 0.58, "charge": -0.94, "hydrogen_bonds_accepted": 1, "angle_from_the_leaving_atom": 116}, {"atoms": "Al6–O9", "group": "OH₂", "length_ang": 1.929, "bond_order": 0.36, "charge": -0.72, "hydrogen_bonds_accepted": 0, "angle_from_the_leaving_atom": 97}, {"atoms": "Al6–O10", "group": "OH(O)", "length_ang": 2.485, "bond_order": 0.17, "charge": -0.4, "hydrogen_bonds_accepted": 0, "angle_from_the_leaving_atom": 87}]}, {"point": "intermediate 1", "what": "an intermediate with the bond whole, and a new group other than water on the metal", "molecules": "Al₂H₇O₈⁻ + 4 H₂O", "free_energy_at_25_C_kJ_per_mol": {"ωB97M-V": -14.1, "PBE0-D3(BJ)": -20.9, "r²SCAN-D4": -27.6, "LC-ωPBE-D3(BJ)": -8.7, "ωB97M-V in C-PCM": -36.3}, "energy_without_thermal_terms_by_ωB97M-V_kJ_per_mol": -109.3, "centre": "Al6", "centre's_charge": 1.52, "centre's_neighbours": [{"atoms": "Al6–O5", "group": "O(Al), which leaves", "length_ang": 1.719, "bond_order": 0.64, "charge": -1.11, "hydrogen_bonds_accepted": 1}, {"atoms": "Al6–O7", "group": "OH", "length_ang": 1.742, "bond_order": 0.66, "charge": -0.98, "hydrogen_bonds_accepted": 0, "angle_from_the_leaving_atom": 113}, {"atoms": "Al6–O8", "group": "OH", "length_ang": 1.755, "bond_order": 0.59, "charge": -0.95, "hydrogen_bonds_accepted": 1, "angle_from_the_leaving_atom": 112}, {"atoms": "Al6–O10", "group": "OH(O)", "length_ang": 1.903, "bond_order": 0.37, "charge": -0.43, "hydrogen_bonds_accepted": 0, "angle_from_the_leaving_atom": 106}]}, {"point": "saddle 2", "what": "Between the two ends of its descents, H17 moves from O12 to O4 and H25 moves from O10 to O12.", "unstable_mode_per_cm": "528i", "that_mode_mostly_changes": ["O12–H25", "O10–H25"], "free_energy_at_25_C_kJ_per_mol": {"ωB97M-V": -11.3, "PBE0-D3(BJ)": -17.8, "r²SCAN-D4": -28.4, "LC-ωPBE-D3(BJ)": -7.4, "ωB97M-V in C-PCM": -33.2}, "energy_without_thermal_terms_by_ωB97M-V_kJ_per_mol": -99.0, "centre": "Al6", "centre's_charge": 1.51, "centre's_neighbours": [{"atoms": "Al6–O5", "group": "O(Al), which leaves", "length_ang": 1.725, "bond_order": 0.62, "charge": -1.11, "hydrogen_bonds_accepted": 1}, {"atoms": "Al6–O7", "group": "OH", "length_ang": 1.745, "bond_order": 0.66, "charge": -0.98, "hydrogen_bonds_accepted": 0, "angle_from_the_leaving_atom": 112}, {"atoms": "Al6–O8", "group": "OH", "length_ang": 1.756, "bond_order": 0.59, "charge": -0.95, "hydrogen_bonds_accepted": 1, "angle_from_the_leaving_atom": 110}, {"atoms": "Al6–O10", "group": "OH(O)", "length_ang": 1.876, "bond_order": 0.4, "charge": -0.47, "hydrogen_bonds_accepted": 0, "angle_from_the_leaving_atom": 107}], "other_changing_bonds": [{"atoms": "O4–H17", "length_ang": 1.465, "bond_order": 0.22}, {"atoms": "O10–H25", "length_ang": 1.197, "bond_order": 0.42}, {"atoms": "O12–H17", "length_ang": 1.053, "bond_order": 0.61}, {"atoms": "O12–H25", "length_ang": 1.218, "bond_order": 0.41}]}, {"point": "intermediate 2", "what": "an intermediate with the bond whole, and a new group other than water on the metal", "molecules": "Al₂H₇O₈⁻ + 4 H₂O", "free_energy_at_25_C_kJ_per_mol": {"ωB97M-V": -29.8, "PBE0-D3(BJ)": -32.2, "r²SCAN-D4": -39.4, "LC-ωPBE-D3(BJ)": -22.3, "ωB97M-V in C-PCM": -52.7}, "energy_without_thermal_terms_by_ωB97M-V_kJ_per_mol": -126.2, "centre": "Al6", "centre's_charge": 1.49, "centre's_neighbours": [{"atoms": "Al6–O5", "group": "O(Al), which leaves", "length_ang": 1.738, "bond_order": 0.59, "charge": -1.11, "hydrogen_bonds_accepted": 1}, {"atoms": "Al6–O7", "group": "OH", "length_ang": 1.769, "bond_order": 0.57, "charge": -0.95, "hydrogen_bonds_accepted": 1, "angle_from_the_leaving_atom": 109}, {"atoms": "Al6–O8", "group": "OH", "length_ang": 1.755, "bond_order": 0.64, "charge": -0.99, "hydrogen_bonds_accepted": 0, "angle_from_the_leaving_atom": 109}, {"atoms": "Al6–O10", "group": "O(O)", "length_ang": 1.825, "bond_order": 0.48, "charge": -0.57, "hydrogen_bonds_accepted": 1, "angle_from_the_leaving_atom": 108}], "imaginary_modes_counted_as_real_per_cm": ["26i"]}, {"point": "saddle 3", "what": "Between the two ends of its descents, H21 moves from O8 to O9, H22 moves from O9 to O12 and H24 moves from O12 to O5.", "unstable_mode_per_cm": "251i", "that_mode_mostly_changes": ["O8–H21", "O12–H22", "O9–H21"], "free_energy_at_25_C_kJ_per_mol": {"ωB97M-V": -4.5, "PBE0-D3(BJ)": -13.2, "r²SCAN-D4": -21.4, "LC-ωPBE-D3(BJ)": -1.2, "ωB97M-V in C-PCM": -23.7}, "energy_without_thermal_terms_by_ωB97M-V_kJ_per_mol": -87.9, "centre": "Al6", "centre's_charge": 1.51, "centre's_neighbours": [{"atoms": "Al6–O5", "group": "O(Al), which leaves", "length_ang": 1.73, "bond_order": 0.61, "charge": -1.11, "hydrogen_bonds_accepted": 1}, {"atoms": "Al6–O7", "group": "OH", "length_ang": 1.76, "bond_order": 0.59, "charge": -0.95, "hydrogen_bonds_accepted": 1, "angle_from_the_leaving_atom": 110}, {"atoms": "Al6–O8", "group": "OH", "length_ang": 1.803, "bond_order": 0.51, "charge": -0.87, "hydrogen_bonds_accepted": 1, "angle_from_the_leaving_atom": 110}, {"atoms": "Al6–O10", "group": "O(O)", "length_ang": 1.796, "bond_order": 0.54, "charge": -0.62, "hydrogen_bonds_accepted": 0, "angle_from_the_leaving_atom": 112}], "other_changing_bonds": [{"atoms": "O8–H21", "length_ang": 1.351, "bond_order": 0.3}, {"atoms": "O9–H21", "length_ang": 1.105, "bond_order": 0.54}, {"atoms": "O9–H22", "length_ang": 1.084, "bond_order": 0.56}, {"atoms": "O12–H22", "length_ang": 1.393, "bond_order": 0.28}]}, {"point": "intermediate 3", "what": "an intermediate with the bond whole, and a new group other than water on the metal", "molecules": "Al₂H₇O₈⁻ + 4 H₂O", "free_energy_at_25_C_kJ_per_mol": {"ωB97M-V": -44.4, "PBE0-D3(BJ)": -45.7, "r²SCAN-D4": -48.7, "LC-ωPBE-D3(BJ)": -36.3, "ωB97M-V in C-PCM": -71.0}, "energy_without_thermal_terms_by_ωB97M-V_kJ_per_mol": -133.2, "centre": "Al6", "centre's_charge": 1.53, "centre's_neighbours": [{"atoms": "Al6–O5", "group": "OH(Al), which leaves", "length_ang": 1.802, "bond_order": 0.46, "charge": -0.93, "hydrogen_bonds_accepted": 0}, {"atoms": "Al6–O7", "group": "OH", "length_ang": 1.75, "bond_order": 0.61, "charge": -0.95, "hydrogen_bonds_accepted": 1, "angle_from_the_leaving_atom": 106}, {"atoms": "Al6–O8", "group": "OH", "length_ang": 1.756, "bond_order": 0.6, "charge": -0.94, "hydrogen_bonds_accepted": 1, "angle_from_the_leaving_atom": 110}, {"atoms": "Al6–O10", "group": "O(O)", "length_ang": 1.784, "bond_order": 0.54, "charge": -0.62, "hydrogen_bonds_accepted": 0, "angle_from_the_leaving_atom": 106}]}, {"point": "saddle 4", "what": "Between the two ends of its descents, Al6–O5 breaks.", "unstable_mode_per_cm": "116i", "that_mode_mostly_changes": ["O5–Al6"], "free_energy_at_25_C_kJ_per_mol": {"ωB97M-V": -4.3, "PBE0-D3(BJ)": -5.5, "r²SCAN-D4": -12.9, "LC-ωPBE-D3(BJ)": 3.8, "ωB97M-V in C-PCM": -28.4}, "energy_without_thermal_terms_by_ωB97M-V_kJ_per_mol": -99.0, "centre": "Al6", "centre's_charge": 1.5, "centre's_neighbours": [{"atoms": "Al6–O5", "group": "OH(Al), which leaves", "length_ang": 2.626, "bond_order": 0.13, "charge": -0.89, "hydrogen_bonds_accepted": 1}, {"atoms": "Al6–O7", "group": "OH", "length_ang": 1.782, "bond_order": 0.57, "charge": -0.94, "hydrogen_bonds_accepted": 1, "angle_from_the_leaving_atom": 175}, {"atoms": "Al6–O8", "group": "OH₂", "length_ang": 1.833, "bond_order": 0.44, "charge": -0.76, "hydrogen_bonds_accepted": 0, "angle_from_the_leaving_atom": 82}, {"atoms": "Al6–O9", "group": "OH", "length_ang": 1.75, "bond_order": 0.65, "charge": -0.98, "hydrogen_bonds_accepted": 0, "angle_from_the_leaving_atom": 75}, {"atoms": "Al6–O11", "group": "O(O)", "length_ang": 1.808, "bond_order": 0.53, "charge": -0.59, "hydrogen_bonds_accepted": 1, "angle_from_the_leaving_atom": 78}]}, {"point": "the products' complex", "molecules": "AlH₅O₅ + AlH₄O₄⁻ + 3 H₂O", "free_energy_at_25_C_kJ_per_mol": {"ωB97M-V": -26.6, "PBE0-D3(BJ)": -30.7, "r²SCAN-D4": -36.3, "LC-ωPBE-D3(BJ)": -18.4, "ωB97M-V in C-PCM": -48.8}, "energy_without_thermal_terms_by_ωB97M-V_kJ_per_mol": -116.8, "centre": "Al6", "centre's_charge": 1.55, "centre's_neighbours": [{"atoms": "Al6–O5", "group": "OH(Al), which leaves", "length_ang": 4.414, "bond_order": 0, "charge": -0.94, "hydrogen_bonds_accepted": 1}, {"atoms": "Al6–O7", "group": "OH", "length_ang": 1.753, "bond_order": 0.6, "charge": -0.94, "hydrogen_bonds_accepted": 1}, {"atoms": "Al6–O8", "group": "OH₂", "length_ang": 1.82, "bond_order": 0.45, "charge": -0.78, "hydrogen_bonds_accepted": 0}, {"atoms": "Al6–O9", "group": "OH", "length_ang": 1.74, "bond_order": 0.66, "charge": -0.99, "hydrogen_bonds_accepted": 0}, {"atoms": "Al6–O11", "group": "O(O)", "length_ang": 1.791, "bond_order": 0.51, "charge": -0.6, "hydrogen_bonds_accepted": 1}]}], "barrier": {"at_25_C_kJ_per_mol": {"ωB97M-V": 42.0, "PBE0-D3(BJ)": 43.3, "r²SCAN-D4": 38.4, "LC-ωPBE-D3(BJ)": 43.7, "ωB97M-V in C-PCM": 42.6}, "range_over_the_methods_kJ_per_mol": 5.3, "that_range_as_percent_of_ωB97M-V's_barrier": 13, "by_ωB97M-V_it_runs": "from the reactants' complex to saddle 4", "its_parts_by_ωB97M-V_kJ_per_mol": {"energy_in_a_vacuum": 41.9, "the_continuum": 5.8, "zero_point_energy": -6.8, "thermal_enthalpy": -1.2, "minus_T_times_entropy": 2.3}, "the_same_rise_by_the_structures'_B3LYP-D4_kJ_per_mol": 44.4}, "rates": [{"celsius": 25, "barrier_by_ωB97M-V_kJ_per_mol": 42.0, "log10_of_the_rate_per_second_with_1_mol_per_L_of_etchant": {"ωB97M-V": 5.4, "PBE0-D3(BJ)": 5.2, "r²SCAN-D4": 6.1, "LC-ωPBE-D3(BJ)": 5.1, "ωB97M-V in C-PCM": 5.3}}, {"celsius": 80, "barrier_by_ωB97M-V_kJ_per_mol": 42.5, "log10_of_the_rate_per_second_with_1_mol_per_L_of_etchant": {"ωB97M-V": 6.6, "PBE0-D3(BJ)": 6.4, "r²SCAN-D4": 7.1, "LC-ωPBE-D3(BJ)": 6.3, "ωB97M-V in C-PCM": 6.3}}], "net_reaction": {"about": "That bond's reaction with the neutral reagent, between separate molecules in the continuum with no explicit water, each at 1 mol/L but for water, which is pure. The form of [OH][Al]([OH])(<-[OH2])[O][Al]([OH])([OH])<-[OH2] that is used has OH(Al) and OH(Al)(Al) in place of the named form's O(Al)(Al) and OH₂(Al), since none was found that is clearly lower by ωB97M-V. Against eight measured equilibria, ωB97M-V's net reactions are 28 kJ/mol (109%) too favourable for the four in which HF replaces a borate's OH, and 6 (47%) off on average for the rest.", "smiles": "OO + [OH][Al]([OH])(<-[OH2])[O][Al]([OH])([OH])<-[OH2] >> O[O][Al]([OH])([OH])<-[OH2] + [OH][Al]([OH])([OH])<-[OH2]", "free_energy_at_25_C_kJ_per_mol": {"ωB97M-V": 50.1, "PBE0-D3(BJ)": 59.3, "r²SCAN-D4": 56.1, "LC-ωPBE-D3(BJ)": 57.1, "CCSD(T)": 48.1, "ωB97M-V in C-PCM": 62.5}, "energy_without_thermal_terms_by_ωB97M-V_kJ_per_mol": 64.4}, "other_saddles_or_held_points": {"about": "These are the structures' own B3LYP-D4 energies, with no thermal terms, above the reactants' complex. None is on the paths above.", "list": [{"between": ["the reactants' complex", "an intermediate with the bond whole, and a new group other than water on the metal"], "is_a_saddle": true, "energy_kJ_per_mol": 25.9, "changing_bonds_ang": ["Al–O 2.44"]}, {"between": ["intermediate 3", "an intermediate with the bond whole, and a new group other than water on the metal"], "is_a_saddle": true, "energy_kJ_per_mol": 58.7, "changing_bonds_ang": ["O–H 1.25", "O–H 1.33", "O–H 1.18", "O–H 1.11"]}]}, "starts_in_the_search": 9949, "series": ["M(OH)₂(H₂O)–OM(OH)₂(H₂O), in which what changes is the element M", "Al(OH)₂(H₂O)–OAl(OH)₂(H₂O) with each etchant"], "structures_ang": {"the separate cluster": ["O 0.049 1.513 2.774", "Al 0.644 0.962 1.247", "O 1.900 2.035 0.735", "O 1.195 -0.788 1.272", "O -0.693 0.722 0.037", "Al -0.977 -0.508 -1.306", "O -2.682 -0.808 -1.462", "O -0.432 0.077 -2.851", "O -0.001 -1.826 -0.615", "H -0.659 1.019 3.208", "H 2.317 1.891 -0.125", "H 0.782 -1.362 0.474", "H 2.133 -1.009 1.392", "H -3.151 -1.209 -0.719", "H 0.498 0.324 -2.942", "H -1.387 1.401 0.088", "H 0.463 -2.435 -1.207"], "the reactants' complex": ["O -1.455 -1.407 1.059", "Al -0.152 -1.730 -0.078", "O 1.064 -2.870 0.473", "O -0.973 -2.143 -1.576", "O 0.778 -0.188 -0.348", "Al 1.207 1.141 0.822", "O 0.957 0.590 2.465", "O 0.074 2.391 0.271", "O 2.895 1.566 0.728", "O 0.023 2.475 -2.396", "O 0.118 1.062 -2.676", "O -2.322 0.124 -2.304", "O -2.408 1.081 0.309", "O 2.253 -1.842 2.760", "H -1.241 -1.440 2.001", "H 0.778 -3.781 0.628", "H -0.428 -2.426 -2.324", "H 3.243 1.874 -0.119", "H 0.045 0.443 2.750", "H 0.126 3.267 0.678", "H 0.041 2.504 -1.393", "H 0.615 0.200 -1.250", "H -0.844 0.760 -2.641", "H -1.942 -0.768 -2.098", "H -2.460 0.521 -1.408", "H -1.588 1.627 0.315", "H -2.111 0.206 0.661", "H 1.881 -2.285 1.962", "H 1.823 -0.955 2.731"], "saddle 1": ["O -1.746 0.907 1.721", "Al -0.460 -0.318 1.758", "O -0.917 -1.708 2.740", "O 1.063 0.320 2.471", "O -0.035 -0.675 0.109", "Al 1.361 -0.313 -0.845", "O 1.752 1.356 -1.274", "O 1.933 -1.622 -1.887", "O 2.647 -0.406 0.590", "O -0.192 -0.106 -2.774", "O 0.267 -1.037 -3.779", "O 1.549 2.766 1.112", "O -2.128 -1.259 -1.398", "O -3.606 0.792 -0.216", "H -2.136 1.163 2.568", "H -1.812 -2.053 2.627", "H 1.229 0.219 3.418", "H 1.371 2.001 1.700", "H 1.258 1.716 -2.022", "H 2.886 -1.720 -2.016", "H 2.183 -0.123 1.454", "H 3.457 0.122 0.505", "H 1.020 -1.454 -3.263", "H 1.620 2.347 0.221", "H -4.437 0.512 0.196", "H -1.379 -1.152 -0.741", "H -2.776 -0.582 -1.094", "H -1.024 -0.539 -2.414", "H -2.950 0.848 0.535"], "intermediate 1": ["O -3.206 -1.131 0.714", "Al -1.505 -1.114 0.265", "O -0.452 -1.112 1.716", "O -1.180 -2.575 -0.709", "O -1.027 0.237 -0.723", "Al 0.251 0.450 -1.853", "O -0.271 0.357 -3.512", "O 1.280 1.803 -1.413", "O 2.346 1.537 1.096", "O 1.450 -1.001 -1.578", "O 1.023 -2.299 -2.041", "O 2.064 -1.149 0.805", "O -1.653 2.521 0.514", "O -0.031 1.483 2.541", "H -3.504 -0.463 1.346", "H -0.681 -1.720 2.433", "H 2.310 -0.198 0.972", "H -1.241 -3.434 -0.269", "H 0.379 0.523 -4.208", "H 1.914 2.127 -2.066", "H 2.004 1.697 0.180", "H -0.634 1.957 1.924", "H 0.159 -2.466 -1.517", "H 1.158 -1.223 1.223", "H 1.765 -1.121 -0.541", "H -1.464 1.677 0.009", "H -2.602 2.496 0.704", "H -0.189 0.531 2.321", "H 1.540 1.609 1.664"], "saddle 2": ["O -0.418 -2.647 0.790", "Al -0.339 -0.913 1.190", "O -1.087 -0.429 2.716", "O 1.400 -0.526 1.372", "O -1.055 -0.124 -0.191", "Al -0.355 0.026 -1.760", "O -1.571 0.040 -3.011", "O 0.818 1.333 -1.765", "O -2.635 1.966 0.261", "O 0.744 -1.473 -2.008", "O 0.038 -2.724 -1.820", "O 2.663 -1.538 -0.548", "O 1.502 2.239 0.767", "O -0.838 2.350 2.357", "H 0.101 -3.266 1.319", "H -2.040 -0.566 2.809", "H 2.201 -1.144 0.313", "H 1.582 0.434 1.276", "H -1.291 0.174 -3.926", "H 1.164 1.691 -2.593", "H -2.533 2.537 -0.515", "H -1.514 2.406 1.644", "H -0.120 -2.758 -0.819", "H 2.916 -2.453 -0.345", "H 1.729 -1.543 -1.331", "H 1.230 1.996 -0.150", "H 0.667 2.347 1.277", "H -0.893 1.401 2.623", "H -2.065 1.163 0.066"], "intermediate 2": ["O -0.309 -2.725 0.840", "Al -0.417 -0.999 1.171", "O -1.209 -0.445 2.634", "O 1.353 -0.454 1.348", "O -1.116 -0.236 -0.211", "Al -0.386 -0.072 -1.779", "O 0.734 1.298 -1.765", "O -1.643 0.024 -3.000", "O -2.757 1.830 0.147", "O 0.723 -1.496 -2.051", "O -0.014 -2.744 -1.869", "O 2.814 -1.680 -0.437", "O 1.348 2.074 0.763", "O -1.002 2.329 2.247", "H 0.267 -3.283 1.380", "H -0.907 -0.795 3.483", "H 1.997 -0.915 0.717", "H 1.453 0.546 1.177", "H 0.824 1.852 -2.551", "H -1.372 0.147 -3.919", "H -2.660 2.371 -0.651", "H -1.668 2.347 1.522", "H -0.076 -2.827 -0.876", "H 3.543 -1.144 -0.783", "H 2.086 -1.619 -1.123", "H 1.093 1.920 -0.185", "H 0.508 2.279 1.242", "H -1.041 1.387 2.539", "H -2.168 1.034 -0.009"], "saddle 3": ["O -0.792 -2.565 -0.929", "Al -0.738 -1.023 -1.813", "O 0.321 -1.117 -3.245", "O -2.338 -0.548 -2.393", "O -0.028 0.160 -0.749", "Al 1.592 0.383 -0.185", "O 1.821 -0.468 1.338", "O 1.907 2.128 0.139", "O 0.104 3.067 1.510", "O 2.802 -0.270 -1.342", "O 2.495 0.298 -2.659", "O -1.628 1.428 0.863", "O -0.187 -2.278 1.709", "O -2.042 -0.565 2.691", "H -1.392 -3.256 -1.240", "H 0.425 -1.970 -3.688", "H -3.027 -0.439 -1.724", "H -1.776 -0.358 3.600", "H 2.669 -0.423 1.798", "H 2.090 2.689 -0.630", "H 0.945 2.711 0.886", "H -0.706 2.385 1.279", "H 1.724 -0.270 -2.961", "H -1.064 0.912 0.194", "H -1.365 -1.221 2.366", "H 0.595 -1.675 1.638", "H -0.447 -2.439 0.764", "H -1.808 0.772 1.584", "H -0.152 3.952 1.200"], "intermediate 3": ["O -2.443 -0.627 -2.075", "Al -0.779 -1.076 -1.776", "O -0.744 -2.595 -0.889", "O 0.267 -1.042 -3.199", "O 0.000 0.142 -0.693", "Al 1.691 0.293 -0.088", "O 1.718 -0.480 1.481", "O 2.128 1.987 0.066", "O 0.376 3.189 1.751", "O 2.706 -0.656 -1.207", "O 2.598 0.004 -2.513", "O -1.622 1.572 0.748", "O -0.361 -2.216 1.788", "O -2.302 -0.452 2.466", "H -2.610 0.129 -2.654", "H -1.326 -3.313 -1.169", "H 0.275 -1.813 -3.783", "H -2.204 -0.265 3.412", "H 2.520 -0.456 2.019", "H 2.244 2.502 -0.744", "H 1.060 2.826 1.126", "H -0.988 2.189 1.186", "H 1.764 -0.416 -2.881", "H -0.662 0.708 -0.166", "H -1.595 -1.122 2.258", "H 0.436 -1.630 1.756", "H -0.538 -2.417 0.834", "H -1.886 0.914 1.439", "H 0.278 4.122 1.508"], "saddle 4": ["O 2.276 -0.807 3.692", "Al 1.659 -0.584 2.068", "O 1.940 1.101 1.571", "O 2.422 -1.548 0.802", "O -0.095 -0.859 1.937", "Al -1.559 0.354 0.125", "O -2.430 1.143 -1.215", "O -0.054 1.392 -0.007", "O -2.442 0.549 1.622", "O -1.316 -2.434 0.329", "O -1.404 -1.303 -0.583", "O -1.269 1.443 -3.610", "O 1.151 -1.475 -1.628", "O 1.128 1.171 -2.303", "H 2.075 -1.635 4.149", "H 2.006 1.771 2.265", "H -1.448 2.345 -3.915", "H -3.255 1.069 1.553", "H -3.308 0.782 -1.402", "H 0.714 1.343 0.670", "H -0.783 -2.030 1.075", "H -0.654 -0.569 2.671", "H 1.649 -1.501 -0.772", "H -1.737 1.364 -2.730", "H 2.547 -2.490 0.981", "H 0.206 -1.448 -1.342", "H 0.401 1.389 -0.920", "H 0.350 1.276 -2.904", "H 1.230 0.192 -2.179"], "the products' complex": ["O 3.188 -1.072 2.748", "Al 1.753 -0.820 1.763", "O 1.104 0.781 2.203", "O 2.138 -0.812 0.041", "O 0.435 -1.966 2.092", "Al -1.944 1.063 -0.065", "O -2.080 1.424 -1.775", "O -0.307 1.738 0.355", "O -3.159 1.839 0.909", "O -1.951 -1.002 1.544", "O -1.913 -0.720 0.109", "O -0.080 0.352 -3.207", "O 0.018 -1.881 -1.490", "O 1.644 1.461 -1.339", "H 3.690 -1.885 2.601", "H 0.804 0.923 3.111", "H -0.187 0.464 -4.163", "H -3.371 1.454 1.770", "H -2.949 1.334 -2.189", "H 0.405 1.724 -0.371", "H -1.035 -1.385 1.718", "H 0.544 -2.878 1.787", "H 1.944 0.649 -0.843", "H -0.878 0.770 -2.780", "H 1.465 -1.269 -0.509", "H 0.014 -1.212 -2.208", "H 0.202 1.372 1.187", "H 1.180 1.104 -2.130", "H -0.673 -1.551 -0.868"]}, "run_times": ["search by a learned potential (OrbMol-v2) plus a model of solvation (29 atoms): 673 s on 32 vCPUs (AMD EPYC).", "convergence of saddles, with the descents to their ends, by B3LYP-D4 in C-PCM water, in PySCF, 9 runs (29 atoms): 384 to 1,715 s each on 16 vCPUs (AMD EPYC, Intel Xeon).", "relaxation of the lowest candidates by B3LYP-D4 in C-PCM water, in PySCF, 7 runs (29 atoms): 143 to 654 s each on 16 vCPUs (AMD EPYC).", "search by a learned potential (OrbMol-v2) plus a model of solvation, 8 runs (11 to 29 atoms): 77 to 2,385 s each on 16 vCPUs (AMD EPYC, Intel Xeon).", "vibrations by B3LYP-D4 in C-PCM water, in PySCF, 12 runs (29 atoms): 653 to 1,125 s each on 32 vCPUs (AMD EPYC, Intel Xeon).", "def2-TZVPD single points in PySCF, in four functionals in SMD water, and in ωB97M-V also in C-PCM and a vacuum, 14 runs (29 atoms): 730 to 1,057 s each on 8 vCPUs (AMD EPYC, Intel Xeon).", "relaxation of the lowest candidates by B3LYP-D4 in C-PCM water, in PySCF, 2 runs (17 atoms): 181 to 202 s each on 8 vCPUs (AMD EPYC, Intel Xeon).", "vibrations by B3LYP-D4 in C-PCM water, in PySCF, 2 runs (17 atoms): 223 to 370 s each on 16 vCPUs (AMD EPYC).", "def2-TZVPD single points in PySCF, in four functionals in SMD water, and in ωB97M-V also in C-PCM and a vacuum, 7 runs (4 to 17 atoms): 22 to 396 s each on 4 vCPUs (AMD EPYC, Intel Xeon).", "relaxation of the lowest candidates by B3LYP-D4 in C-PCM water, in PySCF, 5 runs (4 to 12 atoms): 19 to 145 s each on 4 vCPUs (AMD EPYC).", "vibrations by B3LYP-D4 in C-PCM water, in PySCF, 5 runs (4 to 12 atoms): 13 to 184 s each on 4 vCPUs (AMD EPYC).", "search by a learned potential (OrbMol-v2) plus a model of solvation, with no result as it stopped with an error: 42 s on 16 vCPUs (Intel Xeon).", "search by a learned potential (OrbMol-v2) plus a model of solvation, 2 runs (4 to 10 atoms): 60 to 229 s each on 4 vCPUs (AMD EPYC)."]}